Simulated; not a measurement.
{"formula": "Zr11Ni4Zn9", "space_group": "Cmmm", "property": "electric field gradients and quadrupole couplings", "method": {"name": "r²SCAN", "program": "our DFT code", "known_error": "In our tests on 74 crystals, none a known magnet or with a U, 83 quadrupole couplings lay typically 10% from the measured ones, but small ones can be far off, and in four salts with nearly degenerate d orbitals Fe's Mössbauer splittings were mostly 1.6 to 3 times too large."}, "notes": ["The gradients are for atoms at rest. Vzz is the tensor's principal value of largest size. A coupling is the size of eQVzz/h, for the isotope's tabulated quadrupole moment Q (Stone, IAEA, INDC(NDS)-0833, 2021). A site's number counts its element's sites in the structure's order.", "The gradient at Ni is less sure than the known error says. In our repeats of gradients over 0.3 × 10²¹ V/m² that passed our other checks, our DFT code's and VASP's sizes differed by over a quarter at 17 of 48 sites of Ni and 12 of 44 of Ir, against 4% of all others.", "The gradients are those of the magnetic state, whose order, uneven filling of the orbitals or slight distortion can give a site a gradient or an asymmetry that the structure's symmetry forbids. Where it makes a site's atoms differ, the largest is given. An NQR line leaves out the hyperfine field of that order, which would split it.", "The remaining notes are on the crystal's structure and ground state.", "r²SCAN can give a metal moments that are too large, or that the real one lacks, and can choose the wrong order."], "caution": "Some of these results are doubtful; see the notes after them.", "values": {"sites": {"Zr1": {"Vzz_1e21_V_per_m2": -8.41, "asymmetry": 0.38, "isotope": "91Zr", "quadrupole_coupling_size_MHz": 35.8, "highest_NQR_line_MHz": 10.5}, "Zr2": {"Vzz_1e21_V_per_m2": -5.45, "asymmetry": 0.9, "isotope": "91Zr", "quadrupole_coupling_size_MHz": 23.2, "highest_NQR_line_MHz": 6.23}, "Zr3": {"Vzz_1e21_V_per_m2": 1.83, "asymmetry": 0.67, "isotope": "91Zr", "quadrupole_coupling_size_MHz": 7.77, "highest_NQR_line_MHz": 2.17}, "Zr4": {"Vzz_1e21_V_per_m2": 5.79, "asymmetry": 0.64, "isotope": "91Zr", "quadrupole_coupling_size_MHz": 24.7, "highest_NQR_line_MHz": 6.93}, "Zr5": {"Vzz_1e21_V_per_m2": 2.5, "asymmetry": 0.41, "isotope": "91Zr", "quadrupole_coupling_size_MHz": 10.6, "highest_NQR_line_MHz": 3.09}, "Ni": {"Vzz_1e21_V_per_m2": 5.23, "asymmetry": 0.63, "isotope": "61Ni", "quadrupole_coupling_size_MHz": 20.5, "highest_NQR_line_MHz": 10.9}, "Zn1": {"Vzz_1e21_V_per_m2": 4.43, "asymmetry": 0.0, "Vzz_axis": "along c", "isotope": "67Zn", "quadrupole_coupling_size_MHz": 13.1, "highest_NQR_line_MHz": 3.92}, "Zn2": {"Vzz_1e21_V_per_m2": -2.49, "asymmetry": 0.98, "isotope": "67Zn", "quadrupole_coupling_size_MHz": 7.35, "highest_NQR_line_MHz": 1.95}, "Zn3": {"Vzz_1e21_V_per_m2": -2.78, "asymmetry": 0.84, "Vzz_axis": "at 18° to its shortest bond (to Ni)", "isotope": "67Zn", "quadrupole_coupling_size_MHz": 8.19, "highest_NQR_line_MHz": 2.23}}}, "structure": {"cell": {"a": 12.948, "b": 19.645, "c": 3.296}, "sites": [["Zr", "2a", 0, 0, 0], ["Zr", "4g", 0.3022, 0, 0], ["Zr", "4i", 0, 0.1652, 0], ["Zr", "4i", 0, 0.3695, 0], ["Zr", "8p", 0.2386, 0.1707, 0], ["Ni", "8q", 0.1526, 0.3998, 0.5], ["Zn", "2c", 0.5, 0, 0.5], ["Zn", "8q", 0.1041, 0.2652, 0.5], ["Zn", "8q", 0.1436, 0.07, 0.5]], "relaxed_in": "r²SCAN", "starting_structure": "a calculated one from the Alexandria database"}, "ground_state": {"method": "r²SCAN", "program": "our DFT code", "energy_above_hull_meV_per_atom": 5, "magnetic_order": "ferromagnetic", "kind_of_order_is_decided_in_this_method": false}, "notes_on_the_results": {"notes": ["At Zr1, Zr2, Zr3, Zr4, Zr5 and Ni, a coarser mesh of k-points may change the gradient by up to a quarter, or by 0.04 × 10²¹ V/m² where it is small.", "Where the asymmetry is near 1, Vzz's sign and axis say little.", "The remaining notes are on the crystal's structure and ground state.", "The magnetic order is undecided, since the lowest states are too close to rank with confidence."]}, "run_times": {"this_property": ["Our DFT code, r²SCAN single point with electric field gradients, 2 runs (24 atoms, spin-polarised): 3.0 min (216 k-points) and 4.6 min (480 k-points) on 16 vCPUs (Intel Xeon)."]}}